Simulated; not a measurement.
{"formula": "RuSe2", "space_group": "C2/m", "property": "plasma frequency and Fermi velocity", "method": {"name": "r²SCAN+rVV10", "program": "The DFT code and BoltzTraP2 26.3.1", "known_error": "In our tests on 28 metals, its plasma frequencies missed the measured ones by 13% in the median and were mostly too high, most of all in the magnets Fe and FeSn, at 1.7 and 2.6 times the measured."}, "notes": ["BoltzTraP2 interpolated the bands from 632 irreducible k-points. The sums over the Fermi surface are at 300 K, without spin–orbit coupling. The plasma frequency is Drude's, unscreened. All electrons are taken to have one mean free path λ, which isn't calculated. Correlations that make electrons heavier are left out."], "caution": "Some of these results are doubtful; see the notes after them.", "values": {"plasma_frequency_eV": 0.25, "rms_fermi_velocity_1e5_m_per_s": 1.26, "resistivity_times_mean_free_path_1e-16_ohm_m2": null, "lowest_plasma_frequency_eV": 0.18, "highest_plasma_frequency_eV": 0.32, "resistivity_times_mean_free_path_along_best_axis_1e-16_ohm_m2": 730, "resistivity_times_mean_free_path_along_worst_axis_1e-16_ohm_m2": null}, "structure": {"cell": {"a": 11.501, "b": 7.142, "c": 8.058, "beta": 133.6}, "sites": [["Ru", "4g", 0, 0.2289, 0], ["Ru", "4i", 0.1979, 0, 0.974], ["Se", "4i", 0.0846, 0, 0.2974], ["Se", "4i", 0.5007, 0, 0.2007], ["Se", "8j", 0.2073, 0.2411, 0.7564]], "relaxed_in": "r²SCAN+rVV10", "starting_structure": "a calculated one from the Alexandria database"}, "ground_state": {"method": "r²SCAN+rVV10", "program": "dft", "energy_above_hull_meV_per_atom": 154, "magnetic_order": "none"}, "notes_on_the_results": {"notes": ["The plasma frequency is 0.32 eV at 20° from the normal to the ab plane, 0.21 along b and 0.18 at 20° from a, with a root mean square of 0.25. On their own k-mesh, these sums have 0.029 states per eV and atom at the Fermi level.", "The resistivity times λ is 730 × 10⁻¹⁶ Ω m² at 21° from the normal to the ab plane, 1300 along b and 2000 at 2° from [10−1], with a harmonic mean of 1100. A product of over 999 isn't given as a value, since it is only rough, and the k-mesh's noise can make it far too low.", "A plasma frequency under 0.2 eV may be mostly the k-mesh's noise.", "In this method it has few carriers, whose number rests on a slight overlap of the bands, so these figures are only rough.", "The remaining notes are on the crystal's structure and ground state.", "The crystal lies 154 meV per atom above another structure of this formula, a measured one (COD 9014395) in space group Pa-3.", "The ground state's bands, in r²SCAN+rVV10, touch or overlap only slightly, and that functional can close a real gap."]}, "run_times": {"this_property": ["r²SCAN+rVV10 single point with band energies, 5 runs (12 atoms, 192 k-points): from 20 s (bands at 100 k-points) to 94 s (bands at 632 k-points) on 16 vCPUs (Intel Xeon), summing to 4.7 min.", "BoltzTraP2, band interpolation and Boltzmann transport, 3 runs (12 atoms, 5 bands): from 2 s (100 irreducible k-points) to 5 s (632 irreducible k-points) on 4 vCPUs (Intel Xeon), summing to 9 s.", "Together these used 76 vCPU-minutes."]}}